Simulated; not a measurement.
{"formula": "K2ScV3F12", "space_group": "R-3m", "property": "magnetic ground state among collinear orders", "method": {"name": "r²SCAN+U (U = 1 eV on V)", "program": "dft", "known_error": "On oxides and halides with a U in our tests, it told rightly whether a magnet has a net moment or is an antiferromagnet in 158 of 184, missed measured ordered moments by 0.3 μB on average, and gave an order to 10 of 11 that really have none. Its competing phases and elements may have used any of our builds. Put on one zero, their energies agreed within 0.13 meV per atom in nine of ten, but about one magnetic run in fifty ended in another state."}, "notes": ["The moments are spins alone, and a site's is that within a sphere whose radius is about 0.4 of its atom's shortest bond.", "The polarisation is averaged over about 0.1 eV."], "caution": "Some of these results are doubtful; see the notes after them.", "values": {"magnetic_order": "ferromagnetic", "kind_of_order_is_decided_in_this_method": false, "net_moment_μB_per_formula_unit": 8.0, "magnetisation_T": 0.32, "site_moments_μB": {"V": 2.02}, "spin_polarisation_at_fermi_level_percent": 100, "whole_band_gap_of_the_insulating_spin_eV": 7.35, "list_of_orders": [{"order": "parallel spins", "energy_meV_per_magnetic_atom": 0}, {"order": "spins opposed in none of the V–V pairs at 3.67 Å and all at 6.59 Å", "energy_meV_per_magnetic_atom": 0.0}, {"order": "spins opposed in 1/3 of the V–V pairs at 3.67 Å and 1/3 at 6.59 Å", "energy_meV_per_magnetic_atom": 16.6}, {"order": "spins opposed in 1/3 of the V–V pairs at 3.67 Å and 1/6 at 6.59 Å", "energy_meV_per_magnetic_atom": 16.6}]}, "structure": {"cell": {"a": 7.343, "c": 18.709}, "sites": [["K", "6c", 0, 0, 0.3977], ["Sc", "3a", 0, 0, 0], ["V", "9d", 0.5, 0, 0.5], ["F", "18h", 0.1302, 0.8698, 0.9396], ["F", "18h", 0.1343, 0.8657, 0.1919]], "relaxed_in": "r²SCAN+U (U = 1 eV on V)", "starting_structure": "a calculated one from the Alexandria database"}, "ground_state": {"method": "r²SCAN+U", "program": "dft", "energy_above_hull_meV_per_atom": 35}, "notes_on_the_results": {"notes": ["By their coarse meshes of k-points, the list's energies can be several meV off.", "The magnetic order is undecided, since the lowest states are too close to rank with confidence. One of them has opposed spins and no net moment, and the values are for another.", "This is the lowest state found from nine collinear starts. The list's distances and energies, per V, are from rougher runs with fewer k-points, on the structure relaxed from parallel spins. With the full k-points, and relaxed only where that promised a gain, the best other state lies within 0.1 meV per V of it. The list leaves out further states, from +44 up.", "The electrons with a U may settle in several states, and this is the lowest that a search found in this cell.", "The ground state's Fermi level lies about 0.3 eV below a gap of about 1.8 eV, with 1 hole between them for every 18 atoms. It is a half-metal, with its gap in the minority spin.", "The crystal comes out as a metal with its U, which suits insulators: a U favours moments, and an order of charges or orbitals that would open a gap can be missed."]}}